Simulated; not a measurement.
{"formula": "MnMoO4", "space_group": "I-4", "property": "band gap", "method": {"name": "HSE06, without phonons or spin–orbit coupling", "program": "dft", "known_error": "In our tests on 44 magnetic insulators of 3d metals, HSE06 missed the measured gap, mostly an edge of absorption, by 0.7 eV on average, and was usually too wide."}, "notes": ["Whether the gap is direct is judged in the zone of the magnetic cell, which is twice as large as the crystal's primitive cell and folds its bands.", "Excitations within a partly filled d shell can absorb light far below this gap.", "The remaining notes are on the crystal's structure and ground state.", "r²SCAN+U+rVV10 can choose the wrong magnetic order, or give one to a crystal that really has none."], "caution": "The crystal's structure or ground state is in some doubt; see the notes after the results.", "values": {"band_gap_eV": 4.32, "gap_type": "indirect", "least_direct_gap_eV": 4.42, "sizes_of_the_largest_moments_within_atomic_spheres_μB": {"Mn": 4.02}}, "structure": {"cell": {"a": 6.145, "c": 8.688}, "sites": [["Mn", "2a", 0, 0, 0], ["Mo", "2c", 0, 0.5, 0.25], ["O", "8g", 0.0057, 0.2657, 0.1328]], "relaxed_in": "r²SCAN+U+rVV10 (U = 1.7 eV on Mn and 2.7 eV on Mo)", "starting_structure": "a calculated one from the Alexandria database"}, "ground_state": {"method": "r²SCAN+U+rVV10", "program": "dft", "energy_above_hull_meV_per_atom": 168, "band_gap_eV": 3.45, "magnetic_order": "antiferromagnetic"}, "notes_on_the_results": {"notes": ["The remaining notes are on the crystal's structure and ground state.", "The crystal's structure is within 0.1 Å of space group F-43m.", "The crystal lies 168 meV per atom above another structure of this formula, one from the Materials Project in space group P2/c.", "Another structure of this formula, a measured one (COD 1527061) in space group C2/m, lies 120 meV per atom below the crystal."]}, "run_times": {"this_property": ["HSE06 single point with band energies (12 atoms, 18 k-points, bands at 5 k-points, spin-polarised): 38 s on 16 vCPUs (Intel Xeon)."]}}